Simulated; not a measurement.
{"series": "Sc(acac)3* + H* → Sc(acac)2* + Hacac* (Hacac is acetylacetone (enol), C5H8O2) (acac is acetylacetonate, C5H7O2), on the clean faces of conductors", "what_changes": "the face", "about": "These values are gathered from the members' own records, and the series may have further members that aren't given here. A pair of members is compared in the methods that have both. The methods disagree on it if two put it in opposite orders, each by more than any stated margin, and it's otherwise too close to tell if one is within that margin. Signs are counted likewise. A percentage is null where the mean size is within the margin. Agreement between methods doesn't show that they're right.", "quantities": [{"quantity": "the reaction's energy, in eV", "methods_and_checks": ["Plane-wave PAW DFT. rev-vdW-DF2 made the structures and vibrations, from starts that learned potentials proposed, and r²SCAN+rVV10, optB88-vdW and RPBE are single points on those structures. optB88-vdW is close kin to rev-vdW-DF2, so their agreement shows little, and RPBE has no dispersion, so it binds large fragments too weakly. A star marks what is adsorbed. Each fragment is alone in its cell on a clean face, where a film that grows is crowded and rough. Energies are electronic, with no zero-point energy unless they say so. Against 9 binding energies of H, O and small molecules on Ru, Rh and Ir, derived from measurements, the mean absolute error was 0.33 eV (29% of the mean size) in rev-vdW-DF2, 0.49 (43%) in r²SCAN+rVV10, 0.33 (29%) in optB88-vdW and 0.29 (25%) in RPBE. In rev-vdW-DF2, all of them were too strong. RPBE's error is mostly that of NH₃ and two alkanes, which it binds too weakly or not at all. In rev-vdW-DF2, 7 differences between them of over 0.2 eV (0.61 on average) were 25% off, and 100% had the right sign. So rev-vdW-DF2 missed our pass mark (0.2 eV and 25%, with differences under 50% off and 85% right in sign). Trends between faces are barely tested. No measured case had a halogen, a precursor or a large ligand, or was on Mo or a compound. In all 26 whole reactions that were checked against tabulated enthalpies (of metal halides, carbonyls and RuO₄), all four methods put the way from the gaseous precursor to the film too far uphill, by a mean 1.6 to 1.9 eV a molecule (47% to 57% of the mean size). Their spread doesn't show this error, and how it's shared among the steps is unknown."], "members": [{"member": "Al₃Sc(111)", "rev-vdW-DF2": 1.2, "r²SCAN+rVV10": 1.33, "optB88-vdW": 1.29, "RPBE": 1.36}, {"member": "ScSi(010)", "rev-vdW-DF2": -0.1, "r²SCAN+rVV10": -0.08, "optB88-vdW": 0.04, "RPBE": 0.09}], "agreement": {"margin": 0.05, "all methods but RPBE": {"on_each_member's_sign": {"agree": 1, "disagree": 0, "too_close_to_tell": 1}, "on_each_pair's_order": {"agree": 1, "disagree": 0}}, "all methods": {"on_each_member's_sign": {"agree": 1, "disagree": 1}, "on_each_pair's_order": {"agree": 1, "disagree": 0}}, "r²SCAN+rVV10 against rev-vdW-DF2": {"on_each_member's_sign": {"agree": 2, "disagree": 0}, "on_each_pair's_order": {"agree": 1, "disagree": 0}, "mean_difference": 0.075, "mean_absolute_difference_as_percent_of_the_mean_size": 11.5, "mean_absolute_difference_in_changes_between_members_as_percent_of_their_mean_size": 8.5}, "optB88-vdW against rev-vdW-DF2": {"on_each_member's_sign": {"agree": 1, "disagree": 0, "too_close_to_tell": 1}, "on_each_pair's_order": {"agree": 1, "disagree": 0}, "mean_difference": 0.115, "mean_absolute_difference_as_percent_of_the_mean_size": 17.7, "mean_absolute_difference_in_changes_between_members_as_percent_of_their_mean_size": 3.8}, "RPBE against rev-vdW-DF2": {"on_each_member's_sign": {"agree": 1, "disagree": 1}, "on_each_pair's_order": {"agree": 1, "disagree": 0}, "mean_difference": 0.175, "mean_absolute_difference_as_percent_of_the_mean_size": 26.9, "mean_absolute_difference_in_changes_between_members_as_percent_of_their_mean_size": 2.3}}}, {"quantity": "the barrier, as the rise from the reactants to the highest of them, the top and the products, in eV", "methods_and_checks": ["Plane-wave PAW DFT. rev-vdW-DF2 made the structures and vibrations, from starts that learned potentials proposed, and r²SCAN+rVV10, optB88-vdW and RPBE are single points on those structures. optB88-vdW is close kin to rev-vdW-DF2, so their agreement shows little, and RPBE has no dispersion, so it binds large fragments too weakly. A star marks what is adsorbed. Each fragment is alone in its cell on a clean face, where a film that grows is crowded and rough. Energies are electronic, with no zero-point energy unless they say so. Against 15 barriers of small molecules on Ru, Rh, Ir and NiAl, derived from measurements (three are those of functionals that match molecular beams, one of them RPBE), the mean absolute error was 0.41 eV (46% of the mean size) in rev-vdW-DF2, 0.50 (55%) in r²SCAN+rVV10, 0.35 (39%) in optB88-vdW and 0.16 (18%) in RPBE. On average rev-vdW-DF2 put the 7 from the gas 0.56 eV (77%) too low, the 5 splittings on the surface 0.29 eV (31%) too low and the 3 recombinations 0.28 eV (22%) too high. In rev-vdW-DF2, 29 differences between them of over 0.2 eV (0.87 on average) were 58% off, and 86% had the right sign. So rev-vdW-DF2 missed our pass mark (0.2 eV and 25%, with differences under 50% off and 85% right in sign). RPBE met it. Trends between faces are barely tested. No measured case had a halogen, a precursor or a large ligand, or was on Mo or a silicide. In all 26 whole reactions that were checked against tabulated enthalpies (of metal halides, carbonyls and RuO₄), all four methods put the way from the gaseous precursor to the film too far uphill, by a mean 1.6 to 1.9 eV a molecule (47% to 57% of the mean size). Their spread doesn't show this error, and how it's shared among the steps is unknown."], "members": [{"member": "Al₃Sc(111)", "rev-vdW-DF2": 2.01, "r²SCAN+rVV10": 2.11, "optB88-vdW": 2.09, "RPBE": 1.81}, {"member": "ScSi(010)", "r²SCAN+rVV10": 2.81, "optB88-vdW": 2.78, "RPBE": 2.8}]}]}